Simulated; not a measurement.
{"formula": "NaHgBF4", "space_group": "C2/m", "property": "Bader charges", "method": {"name": "r²SCAN, with Bader's analysis of the density", "program": "our DFT code", "known_error": "In our tests on over 100 crystals, our DFT code's and VASP's mean charges of an element differed by 0.01 e in the median, and by about 0.3 e at most, in perchlorates, where our DFT code's match a calculation with all the electrons."}, "notes": ["A Bader charge is not an oxidation state: in a salt it's usually smaller, and in an alloy it also counts how the atoms share the space.", "Our own script averages the atoms' charges, and gives any maximum of the density on a bond between two like atoms of a non-metal or metalloid to those atoms.", "The values leave out spin–orbit coupling.", "The remaining notes are on the crystal's structure and ground state.", "The gap of a halide in r²SCAN is typically 25 to 35% too narrow, by our tests.", "With spin–orbit coupling a gap in r²SCAN is usually too narrow, so it needn't be nearer the real one than the gap without."], "structure": {"cell": {"a": 10.886, "b": 6.417, "c": 6.381, "beta": 100.55}, "sites": [["Na", "4i", 0.2043, 0, 0.3242], ["Hg", "4i", 0.4725, 0, 0.7493], ["B", "4i", 0.142, 0, 0.7604], ["F", "4i", 0.0125, 0, 0.7408], ["F", "4i", 0.1993, 0, 0.9734], ["F", "8j", 0.1806, 0.1766, 0.6555]], "relaxed_in": "r²SCAN", "starting_structure": "a calculated one from the Alexandria database"}, "values": {"mean_charges_e": {"Na": 0.93, "Hg": 0.05, "B": 2.52, "F": -0.87}, "mean_basin_volumes_Å3": {"Na": 8.9, "Hg": 37.6, "B": 1.0, "F": 15.5}}, "ground_state": {"method": "r²SCAN", "program": "our DFT code", "energy_above_hull_meV_per_atom": 76, "magnetic_order": "none"}, "run_times": {"this_property": ["Our DFT code, r²SCAN single point with Bader charges (14 atoms, 180 k-points): 33 s on 4 vCPUs (Intel Xeon)."]}}